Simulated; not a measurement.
{"material": "amorphous SiO₂/largely crystalline HfO₂ with an oxide layer of 75% W and 25% Yb", "family": "dipole layers between amorphous silica and largely crystalline hafnia", "design": {"dopant": "W", "codopant": "Yb", "share": 25}, "added_cations_1e14_per_cm2": {"W": 5.44, "Yb": 1.81}, "method": "Learned potentials made this structure. NEP89 quenched the two films, and PET-MAD relaxed them, and then, with every mass set to 25 u, melted the middle of the stack at 5000 K, held it at 3200 K for 4.5 ps, cooled it to 1400 K in 9 ps and then to 100 K, and relaxed it. r²SCAN in VASP at 420 eV (PAW, Γ point, dipole correction) then relaxed it for up to 12 steps, towards 0.12 eV/Å. Atoms tagged 0 stayed where the potentials put them, and those tagged 2 moved as one body. A threshold shift is the vacuum step of a blank, which is the same stack with a layer of HfO₂, less this stack's. The learned potential is poor for open 4f shells, so it melted Lu in place of Yb, and only the DFT relaxation tells the two apart. There Yb is trivalent, with its 4f electrons held in the core, so their levels are left out of the gap. Our DFT code has no PAW file of Eu, Gd or Yb with 4f in the core, so VASP calculated these cells. The undoped ones are our DFT code's.", "check_against_measurements": "This method missed its check: for six elements, differences between mean shifts were 0.32 V off, where 0.25 was allowed and predicting no change gives 0.44. That supports a large change's direction, and not its size. The other quantities are unchecked. No measured shift was compared for W. No measured shift was compared for Yb.", "limits": "There is no silicon channel, gate metal or fixed charge, and the layer was put at the interface by hand. The potentials have no explicit long-range electrostatics. PET-MAD's energies favour large dipoles more than r²SCAN's do, so it probably exaggerates differences between layers. The slab's free faces can set its gap. The melt's height is fixed by an assumed volume for each oxide, which the added thickness mostly repeats.", "note": "This is one small glass. Its step scatters from glass to glass by 0.6 to 1.2 V, depending on the layer, so only the mean of many is a prediction. A state's shares are of its weight inside VASP's PAW spheres, and another division would give other shares.", "zero_of_the_shifts": "The blank only adds HfO₂ to HfO₂, which should shift nothing, yet its vacuum step lies 0.26 ± 0.05 V from that of the stack with no layer, for an unknown cause. So the zero of these shifts is unsure by about that much, and those from the blank were mostly more negative than the measured ones. This layer's mean shift is negative from the blank and positive from the stack with no layer, so the calculation doesn't show which way it moves a threshold.", "threshold_shift_of_all_cells_V": {"mean": -0.183, "standard_error": 0.09, "cells": 126, "mean_from_the_stack_with_no_layer": 0.083}, "r2SCAN": {"vacuum_step_hafnia_less_silica_eV": -1.013, "slab_gap_eV": 3.13, "highest_filled_state_shares": {"O": 0.95, "Si": 0.0, "Hf": 0.05, "W": 0.0, "Yb": 0.0}, "lowest_empty_state_shares": {"O": 0.28, "Si": 0.01, "Hf": 0.0, "W": 0.7, "Yb": 0.01}, "threshold_shift_V": -0.488, "largest_force_left_eV_per_angstrom": 0.538, "dopants": {"W": {"effective_coordination_number": 4.33, "oxygen_bond_angstrom": 1.833, "share_of_its_oxygens_on_Si": 0.28, "share_of_its_oxygens_on_Hf": 0.28}, "Yb": {"effective_coordination_number": 5.88, "oxygen_bond_angstrom": 2.234, "share_of_its_oxygens_on_Si": 0.17, "share_of_its_oxygens_on_Hf": 0.42}}, "Si_O_Si_bridges": 44, "oxygens_on_one_Si": 8, "O_O_bonds": 0}, "structure_from_the_learned_potentials": {"cell_angstrom": [10.5, 10.5, 30.0], "elements": "O Si O O O O Si O O O Si O O O Si O O Si O Si O Si O O O Si O Si Si O Si Si O O O O Si O O O O O Si O O O O O Si Si Si Si O O O O O O O O Si O O Si Si Si O O Si O Si O O Hf O Hf Hf Hf Hf O Hf O Hf Hf O O Hf O Hf O Hf O Hf O O Hf O O O Hf O Hf O O O O O O O O O O Hf O O O O O O O O O O O Hf Hf Hf O Hf O O Hf O O O O Hf O Hf O Hf O O O W O O O W O O O O O O O O O O W W Yb O W O O O O Yb W O O O", "tags": "01010000100110100100010101110100001000111101111011010101101111101001001111221122122112121211222211111221222112212122211112221221111212111222212111111111111111111111111111111", "positions_angstrom": [[2.121, 7.28, 5.093], [5.952, 8.25, 9.734], [10.264, 1.556, 7.828], [4.137, 0.576, 17.579], [2.691, 8.242, 7.582], [8.355, 8.876, 6.647], [4.831, 10.38, 5.977], [0.05, 10.174, 5.867], [8.061, 2.552, 14.0], [6.27, 8.581, 8.215], [0.687, 0.964, 6.604], [5.092, 0.63, 12.027], [1.547, 2.894, 9.747], [10.127, 7.461, 5.464], [10.479, 6.888, 10.972], [0.096, 8.623, 7.88], [5.405, 4.219, 6.243], [6.196, 5.549, 9.848], [1.073, 3.748, 7.433], [0.381, 2.865, 8.587], [3.674, 9.359, 5.398], [8.826, 4.323, 10.328], [3.021, 3.514, 5.57], [9.429, 7.97, 11.611], [0.8, 4.905, 5.109], [3.58, 7.876, 13.795], [3.494, 9.418, 14.058], [6.64, 0.013, 11.823], [0.868, 6.426, 5.677], [7.294, 4.402, 9.831], [1.425, 3.586, 5.857], [3.498, 0.993, 8.199], [4.831, 1.484, 5.502], [4.603, 10.494, 7.569], [4.418, 7.669, 10.023], [6.742, 6.724, 6.486], [9.913, 8.779, 6.418], [4.023, 2.496, 7.801], [3.813, 2.85, 11.091], [3.375, 4.817, 13.49], [10.166, 1.57, 12.53], [9.592, 5.735, 10.291], [6.857, 8.356, 6.729], [5.181, 5.448, 11.112], [2.738, 5.277, 10.588], [9.542, 3.418, 9.234], [6.927, 6.987, 10.057], [1.055, 6.288, 7.295], [3.891, 6.429, 10.994], [8.507, 8.215, 12.978], [1.317, 7.613, 8.185], [1.21, 1.915, 12.882], [0.813, 2.128, 5.454], [2.371, 0.996, 12.159], [2.126, 0.716, 7.347], [7.504, 9.529, 12.832], [1.517, 3.49, 12.267], [6.137, 9.443, 5.733], [8.853, 3.667, 11.787], [1.084, 7.386, 9.828], [3.754, 1.221, 11.29], [6.108, 9.506, 16.595], [3.359, 7.258, 12.281], [5.452, 5.758, 6.856], [8.653, 2.244, 12.544], [3.242, 7.932, 6.065], [4.287, 6.706, 6.249], [3.496, 0.651, 9.78], [4.372, 2.923, 6.258], [5.309, 5.519, 8.463], [2.444, 3.691, 10.86], [6.368, 9.574, 10.534], [4.292, 2.16, 21.036], [7.684, 5.835, 19.512], [2.546, 3.442, 22.886], [4.296, 4.856, 23.372], [4.341, 5.866, 19.415], [9.454, 3.45, 20.793], [4.296, 10.104, 23.385], [6.05, 5.968, 23.092], [6.031, 8.378, 20.79], [9.545, 3.439, 22.89], [0.796, 4.854, 23.372], [2.416, 8.265, 20.633], [2.604, 6.925, 19.047], [2.546, 0.716, 23.089], [9.462, 8.43, 20.765], [4.295, 8.73, 24.857], [0.713, 0.392, 19.27], [7.792, 3.481, 24.845], [3.982, 0.68, 19.682], [6.073, 4.533, 19.226], [9.547, 2.188, 24.474], [2.545, 8.69, 22.902], [4.292, 3.484, 24.843], [0.797, 10.102, 23.385], [9.796, 1.776, 19.734], [8.933, 7.349, 18.768], [3.09, 4.328, 19.067], [7.79, 8.804, 17.69], [4.404, 9.862, 21.128], [7.798, 4.854, 23.375], [0.796, 6.288, 24.903], [9.443, 4.796, 19.351], [4.297, 1.045, 24.902], [6.043, 3.444, 22.888], [6.044, 8.692, 22.902], [0.598, 7.273, 20.571], [7.734, 4.649, 21.248], [0.797, 1.044, 24.904], [0.799, 3.483, 24.843], [0.701, 9.831, 21.164], [2.546, 7.435, 24.481], [4.352, 4.714, 21.237], [7.802, 6.288, 24.906], [9.546, 0.711, 23.094], [6.048, 0.717, 23.092], [7.641, 7.034, 13.58], [0.822, 4.256, 21.198], [7.697, 2.197, 20.995], [7.848, 9.888, 21.307], [9.547, 5.966, 23.088], [9.544, 8.688, 22.9], [4.296, 6.289, 24.901], [5.987, 3.228, 20.741], [7.795, 10.102, 23.387], [6.046, 2.192, 24.472], [6.063, 7.08, 19.077], [2.658, 3.459, 20.741], [6.576, 9.524, 19.236], [1.452, 1.717, 14.464], [2.547, 2.193, 24.471], [7.765, 7.258, 21.052], [2.545, 5.968, 23.087], [4.26, 7.321, 20.916], [2.15, 1.683, 19.898], [7.85, 0.685, 19.691], [7.796, 1.043, 24.907], [9.548, 7.434, 24.481], [0.796, 8.73, 24.857], [6.048, 7.437, 24.483], [7.567, 7.398, 16.207], [7.792, 8.728, 24.859], [5.023, 7.281, 14.249], [1.796, 5.445, 13.654], [5.271, 1.104, 15.342], [8.323, 4.785, 16.899], [5.912, 1.542, 19.153], [5.899, 0.755, 16.964], [9.695, 2.745, 15.917], [6.954, 4.757, 14.713], [0.38, 6.985, 16.624], [1.585, 9.506, 15.909], [0.742, 6.194, 12.274], [2.452, 9.716, 19.23], [0.945, 1.309, 17.389], [6.822, 2.555, 16.68], [2.225, 7.077, 14.506], [9.478, 9.344, 16.596], [8.017, 3.489, 15.761], [1.108, 2.849, 16.406], [3.126, 0.532, 15.395], [7.618, 1.304, 11.685], [6.399, 6.447, 15.203], [9.813, 8.482, 14.045], [0.972, 4.48, 14.873], [0.921, 4.153, 17.555], [2.861, 2.722, 16.204], [0.58, 6.067, 18.627], [0.188, 8.47, 15.681], [7.762, 0.475, 17.606], [5.356, 5.983, 16.514], [9.42, 9.77, 19.194]]}, "structure_after_r2SCAN": {"cell_angstrom": [10.5, 10.5, 30.0], "elements": "O Si O O O O Si O O O Si O O O Si O O Si O Si O Si O O O Si O Si Si O Si Si O O O O Si O O O O O Si O O O O O Si Si Si Si O O O O O O O O Si O O Si Si Si O O Si O Si O O Hf O Hf Hf Hf Hf O Hf O Hf Hf O O Hf O Hf O Hf O Hf O O Hf O O O Hf O Hf O O O O O O O O O O Hf O O O O O O O O O O O Hf Hf Hf O Hf O O Hf O O O O Hf O Hf O Hf O O O W O O O W O O O O O O O O O O W W Yb O W O O O O Yb W O O O", "tags": "01010000100110100100010101110100001000111101111011010101101111101001001111221122122112121211222211111221222112212122211112221221111212111222212111111111111111111111111111111", "positions_angstrom": [[2.121, 7.28, 5.093], [5.962, 8.274, 9.738], [10.264, 1.556, 7.828], [4.054, 0.487, 17.273], [2.691, 8.242, 7.582], [8.355, 8.876, 6.647], [4.831, 10.38, 5.977], [0.05, 10.174, 5.867], [7.957, 2.524, 13.87], [6.27, 8.581, 8.215], [0.687, 0.964, 6.604], [5.126, 0.692, 11.98], [1.57, 2.852, 9.707], [10.127, 7.461, 5.464], [10.487, 6.945, 10.903], [0.096, 8.623, 7.88], [5.405, 4.219, 6.243], [6.194, 5.566, 9.847], [1.073, 3.748, 7.433], [0.381, 2.865, 8.587], [3.674, 9.359, 5.398], [8.838, 4.385, 10.303], [3.021, 3.514, 5.57], [9.486, 8.107, 11.442], [0.8, 4.905, 5.109], [3.538, 7.946, 13.62], [3.374, 9.497, 13.766], [6.674, 0.092, 11.755], [0.868, 6.426, 5.677], [7.298, 4.429, 9.834], [1.425, 3.586, 5.857], [3.498, 0.993, 8.199], [4.831, 1.484, 5.502], [4.603, 10.494, 7.569], [4.421, 7.713, 10.009], [6.742, 6.724, 6.486], [9.913, 8.779, 6.418], [4.023, 2.496, 7.801], [3.845, 2.882, 11.02], [3.433, 4.826, 13.377], [10.138, 1.61, 12.392], [9.582, 5.805, 10.217], [6.857, 8.356, 6.729], [5.16, 5.482, 11.097], [2.743, 5.275, 10.448], [9.562, 3.459, 9.23], [6.923, 7.002, 10.057], [1.055, 6.288, 7.295], [3.862, 6.438, 10.903], [8.589, 8.332, 12.815], [1.317, 7.613, 8.185], [1.167, 1.981, 12.746], [0.813, 2.128, 5.454], [2.382, 1.069, 12.114], [2.126, 0.716, 7.347], [7.631, 9.684, 12.753], [1.527, 3.542, 12.166], [6.137, 9.443, 5.733], [8.889, 3.746, 11.77], [1.141, 7.393, 9.805], [3.783, 1.26, 11.258], [6.123, 9.5, 16.263], [3.214, 7.2, 12.176], [5.452, 5.758, 6.856], [8.619, 2.286, 12.438], [3.242, 7.932, 6.065], [4.287, 6.706, 6.249], [3.496, 0.649, 9.773], [4.372, 2.923, 6.258], [5.309, 5.519, 8.463], [2.471, 3.701, 10.769], [6.384, 9.603, 10.516], [4.15, 2.176, 20.668], [7.55, 5.798, 19.093], [2.392, 3.416, 22.552], [4.143, 4.83, 23.038], [4.19, 5.937, 19.235], [9.288, 3.47, 20.485], [4.142, 10.077, 23.052], [5.897, 5.942, 22.758], [5.945, 8.366, 20.466], [9.391, 3.412, 22.556], [0.642, 4.827, 23.038], [2.318, 8.353, 20.347], [2.601, 7.131, 18.746], [2.392, 0.69, 22.756], [9.317, 8.378, 20.434], [4.141, 8.703, 24.523], [0.567, 0.409, 19.008], [7.638, 3.454, 24.511], [3.829, 0.679, 19.343], [5.86, 4.522, 18.925], [9.393, 2.161, 24.14], [2.392, 8.664, 22.568], [4.139, 3.458, 24.509], [0.643, 10.076, 23.052], [9.662, 1.791, 19.467], [8.723, 7.414, 18.491], [2.658, 4.612, 18.903], [7.82, 8.875, 17.375], [4.253, 9.856, 20.781], [7.644, 4.828, 23.041], [0.642, 6.262, 24.569], [9.372, 4.89, 19.134], [4.143, 1.019, 24.568], [5.889, 3.418, 22.554], [5.89, 8.665, 22.568], [0.522, 7.308, 20.27], [7.553, 4.634, 20.891], [0.643, 1.018, 24.57], [0.645, 3.456, 24.509], [0.577, 9.845, 20.875], [2.393, 7.409, 24.147], [4.193, 4.676, 20.936], [7.648, 6.262, 24.572], [9.392, 0.685, 22.76], [5.894, 0.69, 22.758], [7.657, 7.137, 13.286], [0.666, 4.239, 20.916], [7.55, 2.199, 20.675], [7.694, 9.857, 20.997], [9.394, 5.94, 22.754], [9.39, 8.661, 22.567], [4.142, 6.263, 24.567], [5.85, 3.228, 20.424], [7.641, 10.075, 23.054], [5.893, 2.166, 24.139], [5.874, 7.048, 18.846], [2.496, 3.444, 20.464], [6.534, 9.48, 18.899], [1.346, 1.795, 14.336], [2.393, 2.166, 24.137], [7.637, 7.228, 20.722], [2.391, 5.942, 22.753], [4.136, 7.329, 20.718], [2.021, 1.748, 19.519], [7.738, 0.676, 19.412], [7.643, 1.016, 24.573], [9.394, 7.408, 24.147], [0.643, 8.703, 24.523], [5.894, 7.411, 24.149], [7.62, 7.44, 15.927], [7.638, 8.702, 24.525], [5.046, 7.46, 13.942], [1.849, 5.481, 13.524], [5.166, 1.09, 15.064], [7.917, 4.798, 16.932], [5.793, 1.482, 18.837], [5.844, 0.734, 16.689], [9.553, 2.918, 15.744], [7.068, 4.859, 14.413], [0.426, 6.96, 16.523], [1.667, 9.488, 15.747], [0.695, 6.228, 12.207], [2.303, 9.789, 18.948], [0.756, 1.243, 17.108], [6.617, 2.562, 16.389], [2.265, 7.114, 14.437], [9.575, 9.372, 16.414], [7.868, 3.585, 15.606], [1.012, 2.802, 16.186], [3.067, 0.567, 15.195], [7.618, 1.392, 11.498], [6.438, 6.565, 14.872], [9.892, 8.472, 13.885], [0.988, 4.512, 14.722], [0.742, 4.092, 17.336], [2.797, 2.707, 16.138], [0.755, 5.934, 18.494], [0.276, 8.428, 15.531], [7.716, 0.549, 17.328], [5.329, 6.056, 16.111], [9.303, 9.789, 18.931]]}, "run_times": ["melt and quench of 2 cells with the learned potential PET-MAD, 64 runs (173 atoms): 2,274 to 6,916 s each on 4 vCPUs (AMD EPYC, Intel Xeon).", "r²SCAN relaxation in VASP, 128 runs (173 atoms): 1,358 to 14,206 s each on 16 vCPUs (AMD EPYC, Intel Xeon).", "HSE06 single point in VASP, 4 runs (173 atoms): 2,264 to 3,886 s each on 16 vCPUs (AMD EPYC, Intel Xeon)."]}